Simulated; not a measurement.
{"step": "Rh(cyclo[CCHCHCHCH])(CO)2* → Rh(CO)2* + cyclo[CCHCHCHCH]*", "face": "RhAl(110)", "about": "Part of a network of reactions for the thermal atomic layer deposition of RhAl on itself. The slab was cut from the crystal at rev-vdW-DF2's lattice (a = 2.990 Å), and is 6.4 Å thick, with its lowest 50% of atoms held and Al and Rh outermost. In rev-vdW-DF2 it had the lowest surface energy of 8 endings of 5 low-index faces that aren't polar, each in its smallest cell, at chemical potentials midway between those of the film's equilibria with its two neighbouring solids. In rev-vdW-DF2's tests of this slab with Cl, CO and an adatom, a finer k-mesh than the energies' moved an energy of adsorption by up to 0.04 eV (2.3%), a wider cell (where the site was the same) by 0.009 eV (0.5%), and more held layers by 0.06 eV (3.7%), where the percentages are of those energies' mean size.", "method": "Plane-wave PAW DFT in our DFT code. rev-vdW-DF2 made the structures and vibrations, from starts that learned potentials proposed, and r²SCAN+rVV10, optB88-vdW and RPBE are single points on those structures. optB88-vdW is close kin to rev-vdW-DF2, so their agreement shows little, and RPBE has no dispersion, so it binds large fragments too weakly. A star marks what is adsorbed. Each fragment is alone in its cell on a clean face, where a film that grows is crowded and rough. Energies are electronic, with no zero-point energy unless they say so. The slab is Al56Rh56, with its lowest 56 atoms held, in a cell of 1.77 nm² by 25 Å, with a dipole correction. Its k-mesh is 2×2 shifted for structures and 2×2 shifted for energies, which are extrapolated from a Gaussian smearing of 0.2 eV. Each energy had a search for lower electronic states. rev-vdW-DF2's also tested for a magnet, and the other methods have spin only where it found one. Wavenumbers are with the slab held still, so by the reduced mass the stretch of a bond to one of its atoms is too low, by up to about half where that atom is much the lighter. Reactants and products are each at their lowest found, and apart, from runs that aren't among those timed here. Atoms count as bonded within 1.22 times the sum of their covalent radii plus 0.1 Å, and hollows of different stacking aren't told apart.", "search": "The learned potential PET-MAD began 32 scans, and refined the lowest, which it also tried at 24 other places. Another learned potential climbed from 32 copies of the lowest tops. DFT tried 3 of the lowest paths, and a lower one may exist. Moves between sites and conformers are taken to be faster than the step. One calculator jumped between all these structures, which is the likely cause of any warning on its trajectory's energy.", "known_errors": ["Against 15 barriers of small molecules on Ru, Rh, Ir and NiAl, derived from measurements (three are those of functionals that match molecular beams, one of them RPBE), the mean absolute error was 0.41 eV (46% of the mean size) in rev-vdW-DF2, 0.50 (55%) in r²SCAN+rVV10, 0.35 (39%) in optB88-vdW and 0.16 (18%) in RPBE. On average rev-vdW-DF2 put the 7 from the gas 0.56 eV (77%) too low, the 5 splittings on the surface 0.29 eV (31%) too low and the 3 recombinations 0.28 eV (22%) too high. In rev-vdW-DF2, 29 differences between them of over 0.2 eV (0.87 on average) were 58% off, and 86% had the right sign. So rev-vdW-DF2 missed our pass mark (0.2 eV and 25%, with differences under 50% off and 85% right in sign). RPBE met it. Trends between faces are barely tested. No measured case had a halogen, a precursor or a large ligand, or was on Mo or a silicide.", "In all 26 whole reactions that were checked against tabulated enthalpies (of metal halides, carbonyls and RuO₄), all four methods put the way from the gaseous precursor to the film too far uphill, by a mean 1.6 to 1.9 eV a molecule (47% to 57% of the mean size). Their spread doesn't show this error, and how it's shared among the steps is unknown.", "A random 162 steps were searched again on PET-MAD alone, about three times as hard and from another seed. In rev-vdW-DF2 its top was over 0.1 eV lower (about 14% of a typical barrier) in 24, and that much higher in 11. Only 10 of the lower ones were converged saddles that lead to the products, and those were at most 0.5 eV lower.", "As a test of the program alone, VASP made r²SCAN+rVV10 single points on the same structures for 1099 steps of smaller fragments without spin. Its barriers differed from our DFT code's by a mean 0.004 eV (0.6% of their mean size), and by at most 0.03."], "outcome": "The top is a saddle that was converged on DFT's forces, with a negative curvature along its mode. DFT relaxations from its two sides gave the structures before and after it. Those could stop at 0.05 eV/Å, so either may be a shelf and no true minimum.", "top_above_the_reactants_eV": {"rev-vdW-DF2": 1.26, "r²SCAN+rVV10": 1.45, "optB88-vdW": 1.1, "RPBE": 0.78, "range": "0.67 eV, 58% of their mean size (0.35 eV without RPBE)"}, "reaction_energy_eV": {"rev-vdW-DF2": 0.14, "r²SCAN+rVV10": 0.27, "optB88-vdW": 0.05, "RPBE": -0.09, "range": "0.36 eV, 262% of their mean size (0.22 eV without RPBE)", "signs": "differ, but only by RPBE's"}, "rates": {"about": "By transition-state theory, at kT/h over the highest in free energy of the top and the two sides, with no tunnelling, diffusion or count of equivalent paths. Where two fragments meet, a constant is per site, and is to be multiplied by both coverages. The adsorbate's atoms vibrate harmonically on a rigid slab, with imaginary modes and those under 50 cm⁻¹ raised to that, which understates the entropy of what is loosely bound.", "°C": [200, 300, 400], "forward": {"rev-vdW-DF2_zero_point_change_to_the_top_eV": -0.02, "rev-vdW-DF2_prefactor_over_the_top_at_300_°C_per_s": "7.2e+13", "log10_rate_constant_per_s": {"rev-vdW-DF2": [0.6, 2.9, 4.6], "r²SCAN+rVV10": [-1.4, 1.3, 3.2], "optB88-vdW": [2.3, 4.4, 5.8], "RPBE": [5.8, 7.2, 8.3], "range": [7.2, 5.9, 5.1], "range_without_RPBE": [3.7, 3.1, 2.6]}}, "backward": {"rev-vdW-DF2_zero_point_change_to_the_top_eV": -0.03, "rev-vdW-DF2_prefactor_over_the_top_at_300_°C_per_s": "3.5e+13", "log10_rate_constant_per_s": {"rev-vdW-DF2": [1.7, 3.8, 5.3], "r²SCAN+rVV10": [1.2, 3.4, 4.9], "optB88-vdW": [2.5, 4.5, 5.9], "RPBE": [4.5, 6.1, 7.3], "range": [3.3, 2.7, 2.4], "range_without_RPBE": [1.3, 1.1, 1.0]}}}, "in_rev-vdW-DF2": {"apart": {"Rh(cyclo[CCHCHCHCH])(CO)2*": "Rh to 2 Al and 2 Rh; C to 1 Al (×3); C to 1 Rh (×4)", "Rh(CO)2*": "Rh to 2 Al and 2 Rh; C to 1 Rh (×2)", "cyclo[CCHCHCHCH]*": "C to 1 Al; C to 1 Rh (×2)"}, "along_the_path": {"before": {"eV_against_the_top_on_the_structures_mesh": -0.91, "parting_Rh1–C2_Å": 2.1, "bonded": "Rh to 2 Al and 2 Rh; C to 1 Rh (×2); C to 1 Al"}, "top": {"eV_against_the_top_on_the_structures_mesh": 0.0, "parting_Rh1–C2_Å": 3.01, "bonded": "Rh to 2 Al and 2 Rh; C to 1 Al and 1 Rh; C to 1 Al (×2); C to 1 Rh"}, "after": {"eV_against_the_top_on_the_structures_mesh": -0.03, "parting_Rh1–C2_Å": 3.35, "bonded": "Rh to 2 Al and 2 Rh; C to 2 Al and 1 Rh; C to 1 Al (×2); C to 1 Rh"}}, "at_the_top": {"bonds_to_the_slab_Å": {"Rh1–Al(s)": [2.42, 2.53], "Rh1–Rh(s)": [2.78, 2.9], "C2–Rh(s)": [2.05], "C2–Al(s)": [2.55], "C3–Al(s)": [2.23], "C9–Al(s)": [2.27], "C13–Rh(s)": [2.15]}, "own_bonds_Å": {"C2–C3": 1.45, "C3–C5": 1.44, "C5–C7": 1.39, "C2–C9": 1.45, "C7–C9": 1.44, "Rh1–C11": 1.92, "C11–O12": 1.15, "Rh1–C13": 1.93, "C13–O14": 1.18}, "bader_charge_e": -1.74, "bader_charges_e": {"Rh1": -0.39, "C2": -0.29, "C3": -0.38, "C5": -0.04, "C7": -0.04, "C9": -0.35, "C11": 0.96, "O12": -1.11, "C13": 0.83, "O14": -1.11}, "work_function_eV": {"clean": 5.02, "with_it": 5.13}, "d_band_centre_of_the_bonded_atoms_when_clean_eV": -1.62, "largest_move_of_a_slab_atom_Å": 0.14, "wavenumbers_cm-1": "97i 23 48 62 66 82 98 114 149 174 189 199 279 290 325 397 416 442 461 559 595 669 704 740 803 823 877 980 999 1039 1091 1126 1250 1257 1354 1422 1811 1993 3045 3060 3117 3136", "structure_Å": "Rh1 0.00 0.00 1.85; C2 1.81 -2.41 1.71; C3 1.25 -3.64 2.22; H4 0.17 -3.83 2.28; C5 2.20 -4.26 3.10; H6 2.04 -5.18 3.66; C7 3.34 -3.47 3.13; H8 4.24 -3.66 3.72; C9 3.13 -2.33 2.28; H10 3.72 -1.41 2.33; C11 -0.16 -0.95 3.50; O12 -0.31 -1.53 4.49; C13 -1.19 1.51 2.09; O14 -1.79 2.13 2.89; Al(s) 1.41 0.87 -0.07; Al(s) -1.19 -0.98 -0.01; Rh(s) -1.11 1.71 -0.04; Rh(s) 1.29 -1.67 -0.14; Al(s) 3.79 -2.67 0.13; Al(s) 1.38 -4.39 0.12"}}, "notes": ["Whatever has over nine atoms other than H is in a wider cell than the rest. Each energy is taken against its own cell's clean slab."], "doubts": ["Some of these results are doubtful; see the notes after them."], "notes_on_the_results": {"doubts": ["Rh(cyclo[CCHCHCHCH])(CO)2* has a ring that lies on the slab, and holds its Rh by only one carbon, so it's well on the way to splitting."]}, "run_times": ["a search for a fragment's poses with the learned potential PET-MAD (126 atoms): 1,145 s on 16 vCPUs (Intel Xeon).", "a search for a step's saddles with the learned potential PET-MAD (126 atoms): 1,251 s on 16 vCPUs (AMD EPYC).", "rev-vdW-DF2 search for a saddle and its ends in our DFT code, with the learned potential PET-MAD choosing the steps, 2 runs (126 atoms): 845 to 1,298 s each on 16 vCPUs (AMD EPYC).", "rev-vdW-DF2 relaxation of a slab in our DFT code (112 atoms): 67 s on 16 vCPUs (AMD EPYC).", "rev-vdW-DF2 single point on a slab in our DFT code, with a search for lower electronic states, 3 runs (112 to 126 atoms): 44 to 496 s each on 16 vCPUs (AMD EPYC).", "r²SCAN+rVV10 single point on a slab in our DFT code, with a search for lower electronic states, 2 runs (112 to 126 atoms): 207 to 268 s each on 16 vCPUs (AMD EPYC, Intel Xeon).", "optB88-vdW single point on a slab in our DFT code, with a search for lower electronic states, 2 runs (112 to 126 atoms): 58 to 98 s each on 16 vCPUs (AMD EPYC, Intel Xeon).", "RPBE single point on a slab in our DFT code, with a search for lower electronic states, 2 runs (112 to 126 atoms): 45 to 65 s each on 16 vCPUs (AMD EPYC).", "searches for saddles and their ends with a learned potential, and not DFT (126 atoms): 15 s on one shared H100.", "rev-vdW-DF2 force constants of an adsorbate by finite differences in our DFT code, 3 runs (126 atoms): 974 to 1,025 s each on 16 vCPUs (AMD EPYC, Intel Xeon)."]}